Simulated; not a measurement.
{"material": "amorphous Si₆₁Al₂₄Ca₁₅ oxynitride with 16% N", "nominal_atomic_percent": {"Al": 9.22, "Ca": 5.77, "N": 9.85, "O": 51.72, "Si": 23.44}, "how_its_cells_were_made": "The learned potential PET-MAD-S 1.6 cooled 6 melts of about 101 atoms (starting temperature 4000 to 4400 K) at 89 to 97 K/ps, with its pressure corrected to DFT's, to 45% of their starting temperature, and then to 300 K in a few ps. VASP, in r²SCAN+rVV10 without spin, then relaxed each glass's atoms and volume at 0 K. Springs kept the hot anions from pairing. So fast a quench leaves more disorder than a real glass has, and the composition may really crystallise or unmix.", "cell": "Number 6 of 6. One cell's values scatter about the glass's.", "atoms_in_the_cell": {"Al": 10, "Ca": 6, "N": 10, "O": 52, "Si": 23}, "structure": {"method": "A learned potential's quench, last relaxed in r²SCAN+rVV10 by our DFT code.", "cubic_cell_side_angstrom": 11.096, "positions_angstrom": {"Al": [[7.84, 2.64, 9.89], [3.63, 5.43, 1.56], [7.96, 0.84, 1.48], [2.84, 9.29, 10.71], [4.08, 9.65, 7.62], [5.03, 1.24, 2.71], [2.16, 10.54, 5.18], [7.4, 1.92, 7.08], [3.3, 2.46, 8.63], [9.92, 5.94, 7.44]], "Ca": [[2.15, 5.54, 4.16], [1.95, 7.48, 8.28], [4.62, 1.45, 5.72], [8.59, 4.13, 1.76], [0.22, 10.55, 1.48], [6.22, 5.62, 11.09]], "N": [[6.28, 0.04, 1.86], [4.45, 3.86, 8.69], [0.7, 8.34, 1.78], [4.2, 9.31, 0.91], [7.07, 1.35, 8.81], [4.85, 0.41, 10.61], [3.42, 1.43, 1.82], [6.04, 5.68, 7.13], [2.11, 5.29, 8.97], [7.66, 9.93, 4.15]], "O": [[8.65, 5.5, 6.32], [5.39, 2.64, 3.69], [1.99, 7.74, 10.66], [0.92, 9.59, 6.1], [6.19, 3.1, 6.8], [1.87, 3.32, 3.41], [7.2, 1.04, 5.6], [1.97, 5.94, 1.66], [2.58, 1.1, 4.51], [3.94, 4.71, 0.04], [3.08, 9.43, 8.99], [7.89, 2.28, 0.51], [0.97, 7.59, 4.45], [6.4, 4.41, 1.96], [9.68, 8.49, 5.09], [7.83, 9.41, 6.74], [8.37, 9.85, 9.2], [2.71, 2.07, 10.21], [5.08, 11.08, 4.01], [10.96, 6.27, 0.11], [6.58, 4.91, 4.56], [10.95, 4.33, 7.67], [4.78, 6.76, 1.41], [7.05, 4.11, 9.23], [5.68, 8.61, 3.03], [5.78, 10.21, 8.27], [3.15, 7.91, 3.14], [3.55, 10.45, 6.2], [4.14, 4.89, 3.19], [1.89, 5.39, 6.27], [11.07, 1.58, 7.48], [10.43, 4.03, 2.84], [9.08, 2.58, 6.83], [2.1, 10.84, 0.14], [4.35, 1.14, 8.07], [4.41, 7.96, 7.2], [9.56, 2.83, 9.49], [8.4, 5.71, 0.25], [2.16, 2.95, 7.42], [9.2, 8.19, 11.02], [11.0, 2.56, 4.97], [1.63, 10.02, 3.57], [7.21, 7.37, 5.22], [9.49, 6.44, 9.01], [6.7, 7.84, 8.59], [9.67, 0.34, 5.36], [8.98, 10.7, 0.66], [6.76, 9.38, 11.07], [11.04, 7.24, 6.92], [4.66, 6.42, 9.35], [0.64, 1.48, 2.62], [8.49, 1.21, 3.13]], "Si": [[7.22, 9.32, 8.21], [1.58, 8.46, 3.16], [0.08, 8.27, 5.68], [8.09, 8.71, 5.29], [5.51, 10.29, 0.53], [4.42, 8.14, 2.11], [2.28, 1.73, 3.04], [8.24, 0.41, 4.53], [1.69, 4.5, 7.56], [10.29, 1.64, 6.05], [7.15, 5.82, 5.8], [5.57, 0.66, 9.04], [6.18, 10.1, 3.34], [9.49, 6.61, 10.61], [3.64, 5.06, 9.57], [1.11, 7.04, 0.78], [5.93, 4.17, 8.0], [5.41, 6.99, 8.0], [0.24, 2.93, 3.41], [8.37, 9.52, 10.8], [3.22, 0.97, 0.14], [5.65, 4.25, 3.36], [10.25, 2.89, 8.09]]}}, "density": {"method": "The volume that VASP's r²SCAN+rVV10 gave after the learned potential's quench.", "known_error": "It was 4% from the measured density (root mean square) in 45 oxide glasses and dense films.", "g_per_cm3": 2.59}, "thermal_conductivity": {"method": "Calculated by the harmonic theory of Allen and Feldman, in r²SCAN+rVV10 without spin, by our plane-wave PAW DFT code. That relaxed the cell's atoms again at its volume, to 0.003 eV/Å, and found its force constants by perturbation theory, at 500 eV and Γ. They were interpolated to 4×4×4 wavevectors, with the long-ranged forces of the Born charges. A mode's diffusivity sums its couplings to the others by the heat flux, and we gave that sum's delta function a Gaussian's standard deviation of 1.5 meV, which is four spacings of the lower half of the modes. The modes have Bose–Einstein statistics, and the structure is frozen at every temperature. Anharmonicity, the long free paths of sound waves, any electrons' heat and a film's interfaces are left out.", "known_error": "It usually reads low, and it failed its check on films. For about 55 bulk oxide glasses at room temperature, it gave a median 0.8 of the measured value, and 0.65 to 1.1 for eight in ten. About a quarter of those were measured as diffusivities, which we multiplied by our own heat capacities. For 19 oxide and nitride films the median was 0.8 too, but that range was 0.5 to 1.6, and it predicted the changes between one laboratory's films no better than assuming none. In–Zn and In–Ga–Zn oxides read 0.45 to 0.75, and no oxide of Hf or Zr could be checked. Other temperatures are nearly unchecked, and the cold values can be much lower still, as Si₃N₄'s was at 100 K.", "at_300_k_w_per_m_k": 0.921, "along_x_y_and_z_at_300_k_w_per_m_k": [0.896, 0.892, 0.973], "by_temperature_w_per_m_k": {"100 K": 0.425, "150 K": 0.618, "200 K": 0.753, "250 K": 0.849, "300 K": 0.921, "400 K": 1.02, "500 K": 1.07, "600 K": 1.11}}, "dielectric_response": {"method": "Perturbation theory in r²SCAN+rVV10 by our DFT code, on a shifted 2×2×2 mesh, with the ions' part from the harmonic modes at Γ. One soft mode can dominate that part in a cell.", "known_error": "These weren't themselves checked against measurements. In 356 oxide cells both constants were a median 2% above those of a method in VASP, whose static constant erred by about 25% against measured oxides. That one was 1.6 to 1.8 times too high for five of nine films with much La or Zr, and only 0.4 to 0.6 of the four highest measured constants, those of Nb₂O₅, SrTa₂O₆, LaLuO₃ and a bismuth borate.", "electronic_dielectric_constant": 2.6, "static_dielectric_constant": 5.84, "mean_born_charges_e": {"Al": 2.61, "Ca": 2.38, "N": -2.05, "O": -1.75, "Si": 3.08}}, "run_times": ["r²SCAN+rVV10 relaxation, perturbation theory with a field and Allen–Feldman sums in our DFT code (101 atoms): 387 s on 16 vCPUs (AMD EPYC)."]}